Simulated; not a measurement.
{"formula": "C10H8CdCl2N2", "space_group": "Pban", "property": "surface energy and band edges", "of": {"face": "(0 1 0)", "termination": "2 H, with 2 H at 0.10 Å and Cl at 0.19 Å beneath it as cut"}, "method": {"name": "r²SCAN+rVV10 on a slab, with HSE06 for the band edges that are marked so", "program": "dft", "known_error": "In our tests on ten faces, ionisation energies were on average 0.4 eV off in HSE06 and 0.8 in r²SCAN, and up to 1.1 and 1.7 too low (MgO), and seven faces' affinities 0.3 and 0.4 eV off on average, and up to 0.9 and 1.2; the surface energy is untested."}, "notes": ["The band edges are the crystal's own, and leave out the face's states in the gap.", "Layers, chains or molecules can stay where the learned potential left them, with forces under the limit, so the outer atoms' moves are unsure.", "The cut breaks only long contacts, 9.2 H–Cl (2.59 Å) per nm², for the two new faces together.", "The slab is bare and stoichiometric. A learned potential (PET-OMat) chose its cut and starting positions, from which r²SCAN+rVV10 relaxed it, with its middle held. A reconstruction may have been missed.", "The remaining notes are on the crystal's structure and ground state.", "The gap in r²SCAN+rVV10 is typically 20 to 30% too narrow, by our tests."], "structure": {"origin_choice": 2, "cell": {"a": 11.729, "b": 12.008, "c": 3.721}, "sites": [["N", "4g", 0.0506, 0.25, 0], ["H", "8m", 0.0429, 0.0869, 0.1677], ["H", "8m", 0.1686, 0.5783, 0.1708], ["Cd", "2a", 0.25, 0.25, 0], ["C", "4g", 0.6872, 0.25, 0], ["C", "8m", 0.0079, 0.6585, 0.0904], ["C", "8m", 0.1258, 0.6545, 0.0914], ["Cl", "4j", 0.25, 0.094, 0.5]], "relaxed_in": "r²SCAN+rVV10", "starting_structure": "a measured one from the Crystallography Open Database", "slab": {"atoms": 92, "thickness_A": 24.0, "surface_cell": {"a": 3.72, "b": 11.73, "gamma": 90.0}}}, "values": {"surface_energy_J_per_m2": 0.16, "ionisation_energy_eV": 6.45, "electron_affinity_eV": 3.42, "ionisation_energy_hse06_eV": 6.96, "electron_affinity_hse06_eV": 3.02, "gap_at_face_eV": 2.72, "filled_surface_states_above_valence_top_eV": 0.32, "tensile_surface_stress_averaged_over_directions_N_per_m": -0.1, "outer_atoms_move_out_from_slab_middle_A": {"H": -0.01}}, "ground_state": {"method": "r²SCAN+rVV10", "program": "dft", "energy_above_hull_meV_per_atom": 189, "magnetic_order": "none"}, "run_times": {"this_property": ["The learned potential PET-OMat, first guess at the structure, which DFT may not use (46 atoms): 11 s on 4 vCPUs (Intel Xeon).", "The learned potential PET-OMat, screening and relaxations of candidate slabs, 4 runs: from 2.4 min (at most 128 atoms, 1 face) to 22 min (at most 200 atoms, 9 faces) on 16 vCPUs (AMD EPYC), summing to 38 min.", "r²SCAN+rVV10 relaxation in a fixed cell, 5 runs (cell with vacuum): from 8 s (46 atoms, 10 k-points, 5 steps) to 8.0 min (276 atoms, 4 k-points, 12 steps) on 16 vCPUs, summing to 15 min.", "r²SCAN+rVV10 single point, 10 runs: from 11 s (92 atoms, 12 k-points, cell with vacuum) to 2.6 min (276 atoms, 4 k-points, cell with vacuum) on 16 vCPUs, summing to 6.5 min.", "r²SCAN+rVV10 single point with band energies, 2 runs (cell with vacuum): 20 s (92 atoms, 12 k-points, bands at 26 k-points) and 5.9 min (276 atoms, 4 k-points, bands at 12 k-points) on 16 vCPUs.", "r²SCAN+rVV10 single point with band energies (46 atoms, 12 k-points, bands at 1 k-point): 20 s on 4 vCPUs (Intel Xeon).", "HSE06 single point with band energies (46 atoms, 12 k-points, bands at 1 k-point): 24 s on 16 vCPUs (AMD EPYC).", "HSE06 single point, 2 runs (cell with vacuum): 63 s (46 atoms, 8 k-points) and 1.8 min (184 atoms, 2 k-points) on 16 vCPUs.", "Together these used 18 vCPU-hours.", "These runs were for 3 cuts of its faces together."]}}